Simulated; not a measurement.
{"series": "Films of SrAg2Ge2 (space group I4/mmm) with diffuse faces", "what_changes": "the face and the current's direction", "about": "These values are gathered from the members' own records, and the series may have further members that aren't given here. A pair of members is compared in the methods that have both. The methods disagree on it if two put it in opposite orders, each by more than any stated margin, and it's otherwise too close to tell if one is within that margin. Signs are counted likewise. A percentage is null where the mean size is within the margin. Agreement between methods doesn't show that they're right.", "quantities": [{"quantity": "the resistivity at 10 nm and 295 K, in µΩ cm", "methods_and_checks": ["Plane-wave PAW DFT, on perfect crystals, each at its functional's own 0 K lattice. Each film or square line is a flawless single crystal at 295 K, with the bulk's bands, and with walls that are assumed to scatter every electron diffusely. Grain boundaries, liners, surface states and confinement are left out, so the narrowest widths only show that model's limit. It's solved in the relaxation-time approximation, in which each state takes the transport time of the nearest patch of the Fermi surface in the bulk's full Boltzmann solution for scattering by phonons. A mean is over 192 evenly spread orientations, as for long grains in series. This model passed its lab check on elemental metals' films. With diffuse faces the main method differed from 16 measured rises in resistivity of thin single-crystal films, of 6 elemental metals and nearly all from one laboratory, by 39% on average (12 too low), where our limit for passing is 50%, and gave about half of the one magnet's. It differed from 12 less certain values by a factor of 1.5 on average. An earlier study of this model missed a stricter limit on more films. Lines are unchecked. No compound has a firm check. The indices count a conventional cell whose a, b and c are 4.46, 4.46 and 10.82 Å."], "members": [{"member": "(001), with the current along [100]", "r²SCAN": 25.3, "PBEsol": 24.4, "RPBE": 31.9, "r²SCAN with spin–orbit coupling": 25.3}, {"member": "(001), with the current at right angles to [100]", "r²SCAN": 25.3, "PBEsol": 24.4, "RPBE": 31.9, "r²SCAN with spin–orbit coupling": 25.3}, {"member": "(100), with the current along [010]", "r²SCAN": 23.5, "PBEsol": 22.6, "RPBE": 28.0, "r²SCAN with spin–orbit coupling": 23.5}, {"member": "(100), with the current at right angles to [010]", "r²SCAN": 14.5, "PBEsol": 12.7, "RPBE": 14.3, "r²SCAN with spin–orbit coupling": 14.7}, {"member": "(110), with the current along [1-11]", "r²SCAN": 17.5, "PBEsol": 15.7, "RPBE": 18.2, "r²SCAN with spin–orbit coupling": 17.6}, {"member": "(110), with the current at right angles to [1-11]", "r²SCAN": 22.1, "PBEsol": 20.5, "RPBE": 24.9, "r²SCAN with spin–orbit coupling": 22.1}, {"member": "(101), with the current along [010]", "r²SCAN": 24.5, "PBEsol": 23.6, "RPBE": 29.3, "r²SCAN with spin–orbit coupling": 24.5}, {"member": "(101), with the current at right angles to [010]", "r²SCAN": 15.9, "PBEsol": 14.3, "RPBE": 16.2, "r²SCAN with spin–orbit coupling": 16.0}, {"member": "(111), with the current along [1-10]", "r²SCAN": 24.3, "PBEsol": 23.0, "RPBE": 28.6, "r²SCAN with spin–orbit coupling": 24.3}, {"member": "(111), with the current at right angles to [1-10]", "r²SCAN": 15.1, "PBEsol": 13.4, "RPBE": 15.2, "r²SCAN with spin–orbit coupling": 15.2}], "agreement": {"margin": 0.2, "all methods": {"on_each_member's_sign": {"agree": 10, "disagree": 0}, "on_each_pair's_order": {"agree": 43, "disagree": 0, "too_close_to_tell": 2}}, "PBEsol against r²SCAN": {"on_each_member's_sign": {"agree": 10, "disagree": 0}, "on_each_pair's_order": {"agree": 43, "disagree": 0, "too_close_to_tell": 2}, "mean_difference": -1.34, "mean_absolute_difference_as_percent_of_the_mean_size": 6.4, "mean_absolute_difference_in_changes_between_members_as_percent_of_their_mean_size": 8.9}, "RPBE against r²SCAN": {"on_each_member's_sign": {"agree": 10, "disagree": 0}, "on_each_pair's_order": {"agree": 43, "disagree": 0, "too_close_to_tell": 2}, "mean_difference": 3.05, "mean_absolute_difference_as_percent_of_the_mean_size": 14.9, "mean_absolute_difference_in_changes_between_members_as_percent_of_their_mean_size": 60.9}, "r²SCAN with spin–orbit coupling against r²SCAN": {"on_each_member's_sign": {"agree": 10, "disagree": 0}, "on_each_pair's_order": {"agree": 43, "disagree": 0, "too_close_to_tell": 2}, "mean_difference": 0.05, "mean_absolute_difference_as_percent_of_the_mean_size": 0.2, "mean_absolute_difference_in_changes_between_members_as_percent_of_their_mean_size": 1.4}}}]}